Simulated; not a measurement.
{"formula": "La2IrSi3", "space_group": "P6/mmm", "property": "Bader charges", "method": {"name": "r²SCAN, with Bader's analysis of the density", "program": "our DFT code", "known_error": "In our tests on over 100 crystals, our DFT code's and VASP's mean charges of an element differed by 0.01 e in the median, and by about 0.3 e at most, in perchlorates, where our DFT code's match a calculation with all the electrons."}, "notes": ["Sites are numbered by element in the order of the structure's list, and are given only where an element's atoms differ by 0.05 e or more.", "A Bader charge is not an oxidation state: in a salt it's usually smaller, and in an alloy it also counts how the atoms share the space.", "Our own script averages the atoms' charges, and gives any maximum of the density on a bond between two like atoms of a non-metal or metalloid to those atoms.", "Electrons between the atoms, as in an electride, count as an atom's unless the density has a maximum there.", "The values leave out spin–orbit coupling."], "structure": {"cell": {"a": 8.278, "c": 4.397}, "sites": [["La", "1a", 0, 0, 0], ["La", "3f", 0.5, 0, 0], ["Ir", "2d", "1/3", "2/3", 0.5], ["Si", "6m", 0.1672, 0.3344, 0.5]], "relaxed_in": "r²SCAN", "starting_structure": "a calculated one, made by putting other elements into a structure from the Materials Project or the Crystallography Open Database and relaxing it with the learned potential PET-OMat"}, "values": {"mean_charges_e": {"La": 1.55, "Ir": -1.78, "Si": -0.44}, "charges_of_unlike_sites_e": {"La1": 1.42, "La2": 1.59}, "mean_basin_volumes_Å3": {"La": 21.7, "Ir": 27.0, "Si": 20.0}}, "ground_state": {"method": "r²SCAN", "program": "our DFT code", "energy_above_hull_meV_per_atom": 0, "magnetic_order": "none"}, "run_times": {"this_property": ["Our DFT code, r²SCAN single point with Bader charges (12 atoms, 396 k-points): 28 s on 4 vCPUs (AMD EPYC)."]}}